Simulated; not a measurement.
{"formula": "Zr2NiPt9", "space_group": "P4/mmm", "property": "electric field gradients and quadrupole couplings", "method": {"name": "r²SCAN", "program": "our DFT code", "known_error": "These runs use our DFT code's usual PAW data, as the ground state did."}, "notes": ["The gradients are for atoms at rest. Vzz is the tensor's principal value of largest size. A coupling is the size of eQVzz/h, for the isotope's tabulated quadrupole moment Q (Stone, IAEA, INDC(NDS)-0833, 2021). A site's number counts its element's sites in the structure's order.", "Spin–orbit coupling is left out, which can move the gradients at and beside Pt. In our tests it moved some heavy elements' by next to nothing, and Bi's in Bi₂Se₃ by over half.", "The remaining notes are on the crystal's structure and ground state.", "r²SCAN can give a metal moments that are too large, or that the real one lacks, and can choose the wrong order."], "caution": "Some of these results are doubtful; see the notes after them.", "values": {"sites": {"Zr": {"Vzz_1e21_V_per_m2": -0.69, "asymmetry": 0.11, "isotope": "91Zr", "quadrupole_coupling_size_MHz": 2.92, "highest_NQR_line_MHz": 0.873}, "Ni": {"Vzz_1e21_V_per_m2": -1.03, "asymmetry": 0.15, "isotope": "61Ni", "quadrupole_coupling_size_MHz": 4.02, "highest_NQR_line_MHz": 2.02}, "Pt1": {"Vzz_1e21_V_per_m2": -2.92, "asymmetry": 0.02, "Vzz_axis": "along c"}, "Pt2": {"Vzz_1e21_V_per_m2": -6.33, "asymmetry": 0.06, "Vzz_axis": "at right angles to c"}, "Pt3": {"Vzz_1e21_V_per_m2": -10.4, "asymmetry": 0.01, "Vzz_axis": "along c"}, "Pt4": {"Vzz_1e21_V_per_m2": -5.87, "asymmetry": 0.0, "Vzz_axis": "at right angles to c"}}}, "structure": {"cell": {"a": 3.976, "c": 11.902}, "sites": [["Zr", "2g", 0, 0, 0.3254], ["Ni", "1a", 0, 0, 0], ["Pt", "1c", 0.5, 0.5, 0], ["Pt", "2e", 0, 0.5, 0.5], ["Pt", "2h", 0.5, 0.5, 0.331], ["Pt", "4i", 0, 0.5, 0.1611]], "relaxed_in": "r²SCAN", "starting_structure": "a calculated one from the Alexandria database"}, "ground_state": {"method": "r²SCAN", "program": "our DFT code", "energy_above_hull_meV_per_atom": 11, "magnetic_order": "antiferromagnetic"}, "notes_on_the_results": {"notes": ["By Löwdin's projections in our DFT code, Pt2's d orbitals hold 8.98 electrons, and dxy + dx²−y² − (dxz + dyz)/2 − dz² is +0.02, with z along the axis of Vzz; Pt3's d orbitals hold 8.97 electrons, and dxy + dx²−y² − (dxz + dyz)/2 − dz² is +0.01, with z along the axis of Vzz; Pt4's d orbitals hold 8.98 electrons, and dxy + dx²−y² − (dxz + dyz)/2 − dz² is +0.05, with z along the axis of Vzz. These counts move charge from anions to cations, so they compare only between sites with like neighbours, and to about 0.03 electron. A positive imbalance makes Vzz more positive, but uneven p orbitals, which aren't counted, often outweigh it.", "The gradient at Pt1, Pt2, Pt3 and Pt4 is what is left of large parts that cancel.", "The gradient at Ni is less sure than the known error says. In our repeats of gradients over 0.3 × 10²¹ V/m² that passed our other checks, our DFT code's and VASP's sizes differed by over a quarter at 17 of 48 sites of Ni, against 4% of the sites of most other elements.", "At Zr and Ni, a coarser mesh of k-points may change the gradient by up to a quarter, or by 0.04 × 10²¹ V/m² where it is small.", "We haven't compared a gradient at Pt1, Pt2, Pt3 and Pt4 with measurement, so the known error doesn't cover it.", "The gradients are those of the magnetic state, whose order, uneven filling of the orbitals or slight distortion can give a site a gradient or an asymmetry that the structure's symmetry forbids. Where it makes a site's atoms differ, the largest is given. Vzz runs from −6.33 to −6.05 at Pt2 and from −5.87 to −5.27 at Pt4. An NQR line leaves out the hyperfine field of that order, which would split it."]}, "run_times": {"this_property": ["Our DFT code, r²SCAN single point with electric field gradients (24 atoms, 480 k-points, spin-polarised): 4.2 min on 16 vCPUs (Intel Xeon).", "Our DFT code, r²SCAN single point with electric field gradients on a coarser k-mesh as a check (24 atoms, 280 k-points, spin-polarised): 3.1 min on 16 vCPUs (Intel Xeon).", "Our DFT code, r²SCAN single point (24 atoms, 280 k-points, spin-polarised): 96 s on 16 vCPUs (AMD EPYC).", "Together these used 2.4 vCPU-hours."]}}